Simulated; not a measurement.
{"formula": "C6H4N4O3Zn", "space_group": "P2_1/c", "property": "doping limits", "method": {"name": "r²SCAN+rVV10 supercells of the charged native defects, at one k-point, corrected for their size, and set against HSE06's band edges", "program": "VASP 6.6.1, with our DFT code for the band edges and the permittivity, and pydefect 0.10.1 for the correction", "known_error": "Where two crystals' limits differed by 0.75 eV or more, the one with the lower value had reached the higher measured carrier density in 26 of 26 p-type pairs, mostly against three oxides, and 36 of 47 n-type ones, and in wide gaps the limits can be too hopeful by 0.7 eV or more."}, "notes": ["A limit is the Fermi level at which the first of these native defects costs nothing, and says nothing of whether a dopant dissolves or is shallow.", "The remaining notes are on the crystal's structure and ground state.", "r²SCAN makes azides too stable beside N₂. So an azide can seem stable though the real one would release energy by giving off N₂.", "The gap in r²SCAN+rVV10 is typically 20 to 30% too narrow, by our tests."], "caution": "Some of these results are doubtful; see the notes after them.", "structure": {"cell": {"a": 8.023, "b": 6.039, "c": 15.501, "beta": 99.05}, "sites": [["Zn", "4e", 0.0827, 0.0982, 0.2287], ["C", "4e", 0.1175, 0.6396, 0.9123], ["C", "4e", 0.1983, 0.7058, 0.5627], ["C", "4e", 0.2103, 0.6235, 0.0042], ["C", "4e", 0.3161, 0.0552, 0.5295], ["C", "4e", 0.397, 0.6174, 0.1684], ["C", "4e", 0.41, 0.0563, 0.6126], ["O", "4e", 0.0068, 0.7109, 0.3964], ["O", "4e", 0.1616, 0.5051, 0.8585], ["O", "4e", 0.2884, 0.5469, 0.699], ["N", "4e", 0.1285, 0.0899, 0.7757], ["N", "4e", 0.2472, 0.0575, 0.8327], ["N", "4e", 0.291, 0.7124, 0.6431], ["N", "4e", 0.3609, 0.022, 0.8852], ["H", "4e", 0.1207, 0.56, 0.5482], ["H", "4e", 0.3265, 0.1884, 0.484], ["H", "4e", 0.4689, 0.63, 0.2333], ["H", "4e", 0.4964, 0.1898, 0.634]], "relaxed_in": "r²SCAN+rVV10", "starting_structure": "a measured one from the Crystallography Open Database"}, "values": {"host_band_gap_eV": 4.22, "p_type_limit_above_valence_band_eV": null, "n_type_limit_below_conduction_band_eV": 1.97, "growth_for_these_limits": "the one that needs the least gas"}, "ground_state": {"method": "r²SCAN+rVV10", "program": "our DFT code", "energy_above_hull_meV_per_atom": 365, "magnetic_order": "none"}, "notes_on_the_results": {"notes": ["The limits are from vacancies of Zn, C, O, N and H; the vacancies of whole C₆NH₄O₃ and N₃ groups; interstitial Zn, C, O, N and H; the antisites Zn on C, Zn on O, Zn on N, Zn on H, C on Zn, C on O, C on N, C on H, O on Zn, O on C, O on N, O on H, N on Zn, N on C, N on O, N on H, H on Zn, H on C, H on O and H on N. Of the sites of C, N and H, only three each were calculated. Net charges are in brackets, with any spin. The elements' usual charges are no guide here, so each is taken with its electrons paired at growing charges of both signs, up to one that is too great for it, and beyond 4 only as far as its ions' full charges lead. Unpaired electrons are tried where one of those states has a level for them. A listed state needn't be the defect's stable one anywhere in the gap, and at a high charge may include carriers that the host traps beside it. A defect that rebuilds its bonds in a way that wasn't calculated may cost less, which would make a limit too hopeful. No group was calculated as an interstitial. The supercell has 144 atoms, and its images lie 10.0 Å apart. There, at one mean-value k-point, away from Γ, VASP relaxed 673 defect structures with PBEsol, and then, with r²SCAN+rVV10, each defect's best at each charge that it held. A relaxation stops, often at its first step in the second functional, once it is predicted to gain under 4 meV more in the first or 8 meV in the second, and that gain is counted. One that runs out of steps may have up to 50 meV left. The size correction (after Kumagai and Oba) uses a static permittivity of 3.8 to 5.2 by axis.", "Aligned by the mean electrostatic potential, HSE06's valence-band top lies 0.56 eV below r²SCAN+rVV10's, and its conduction-band bottom 0.41 eV above r²SCAN+rVV10's, whose gap is 3.26 eV with the supercell's settings. The chemical potentials are bounded by the crystal's competing phases, calculated in our DFT code with r²SCAN+rVV10 at 0 K, and by H₂, N₂ and O₂ at 1000 K and 1 bar, with free energies from CODATA and the NIST-JANAF tables. Any lower form of its own formula is ignored. These energies put the crystal 365 meV per atom above its competing phases of other formulas, so it is taken as level with them, which narrows the chemical potentials' range or fixes them. No growth is in equilibrium with so unstable a crystal. Its own atoms' chemical potentials are on average 0.36 eV higher than those that are used, and one element's may be many times that, which could shift a limit either way. By that average the C₆NH₄O₃ vacancy, which sets the p-type limit, would cost 5.1 eV more. So that limit doesn't count as a value, by any hybrid's band edges.", "p-type limit, only for information: 5.57 eV, counted from the valence-band top into the gap. With the Fermi level there, the C₆NH₄O₃ vacancy (+) costs nothing. This is with chemical potentials, counted from the elements at 0 K, of −1.25 eV for Zn, 0.00 eV for C, −2.29 eV for O, 0.00 eV for N and −0.58 eV for H, in equilibrium with elemental C, solid C₃H₆N₆, solid ZnCO₃ from the Materials Project and solid NH₄CH₂O₂N from the Materials Project. By these energies the crystal can't form from H₂, N₂ and O₂ at 1000 K and 1 bar (−0.71 eV for H, −1.03 eV for N and −1.10 eV for O), so the growth that needs the least of those gases is taken, whether or not it is the best. For p-type doping it is usually the worst.", "In that growth, with the Fermi level at the valence-band top, the formation energies, in the order in which the donors would pin it, are −5.57 eV for the C₆NH₄O₃ vacancy (+), −2.86 eV for the N vacancy (+), −2.85 eV for H on O (+), −2.76 eV for the N₃ vacancy (+), −2.30 eV for interstitial N (+), −2.00 eV for N on C (+), −2.76 eV for Zn on O (2+), −2.68 eV for H on N (2+), −1.28 eV for interstitial H (+), −1.13 eV for C on H (+), −3.02 eV for Zn on N (3+), −0.75 eV for the H vacancy (+), −0.67 eV for H on N (+, spin 1/2), −0.58 eV for Zn on O (+, spin 1/2), −0.98 eV for interstitial Zn (2+), −0.92 eV for the O vacancy (2+), −0.42 eV for O on N (+), −0.35 eV for Zn on H (+), −0.58 eV for Zn on C (2+), −0.35 eV for O on C (2+), −0.16 eV for C on N (+), −0.09 eV for the O vacancy (+, spin 1/2), 0.41 eV for Zn on C (3+, spin 1/2), 0.21 eV for Zn on N (+), 0.58 eV for interstitial C (2+), 0.76 eV for C on Zn (2+), 0.42 eV for O on C (+, spin 1/2), 0.43 eV for N on O (+, spin 1), 1.03 eV for N on H (2+), 1.04 eV for C on H (2+, spin 1/2), 1.64 eV for C on H (3+), 0.55 eV for H on C (+), 0.70 eV for interstitial Zn (+, spin 1/2), 0.95 eV for O on H (+), 3.88 eV for Zn on C (4+), 1.00 eV for N on H (+, spin 1/2), 2.57 eV for C on O (2+), 1.34 eV for interstitial C (+, spin 1/2), 1.34 eV for Zn on C (+, spin 1/2), 1.88 eV for C on O (+, spin 1/2), 4.34 eV for interstitial O (2+), 2.29 eV for H on Zn (+, spin 1), 2.53 eV for C on Zn (+, spin 1/2), 5.13 eV for N on Zn (2+, spin 1/2), 3.16 eV for interstitial O (+, spin 1/2), 7.02 eV for the Zn vacancy (2+), 7.84 eV for O on Zn (2+, spin 1), 4.16 eV for the Zn vacancy (+, spin 3/2), 4.68 eV for N on Zn (+) and 7.11 eV for O on Zn (+, spin 3/2). Where a defect costs more at a greater charge, by these energies it never takes that charge with the Fermi level in the gap. For a lower form of interstitial C (2+), Zn on N (2+) and a lower form of H on C (+) there is only a rough estimate from PBEsol, by which each would pin the Fermi level later. Around the C₆NH₄O₃ vacancy (+), its 2 nearest H (at first 3.39 to 3.73 Å away) move about 0.15 Å outwards, its 2 nearest O (at first 3.53 to 4.00 Å away) move about 0.1 Å inwards, its 3 nearest N (at first 3.62 to 3.99 Å away) move about 0.05 Å inwards, and its 4 nearest C (at first 3.63 to 4.13 Å away) move by up to 0.2 Å outwards and 0.1 Å inwards, counted from where the group's middle was.", "n-type limit: 1.97 eV, counted from the conduction-band bottom into the gap. With the Fermi level there, C on N (−) costs nothing. This is in the same growth.", "In that growth, with the Fermi level at the conduction-band bottom, the formation energies, in the order in which the acceptors would pin it, are −1.97 eV for C on N (−), −0.91 eV for O on H (−), −0.64 eV for H on O (−), −0.59 eV for the N vacancy (−), −0.45 eV for O on N (−), −0.66 eV for H on N (2−), −0.22 eV for N on O (−), −0.20 eV for N on C (−), −0.06 eV for H on N (−, spin 1/2), −0.04 eV for interstitial H (−), 0.01 eV for the Zn vacancy (2−), 0.07 eV for the N₃ vacancy (−), 0.08 eV for H on C (−), 0.16 eV for N on H (2−), 0.17 eV for H on Zn (−), 0.40 eV for O on C (2−), 0.20 eV for O on C (−, spin 1/2), 0.66 eV for the C vacancy (2−), 0.34 eV for Zn on N (−), 0.76 eV for interstitial O (2−), 1.37 eV for the N vacancy (3−), 0.59 eV for the C vacancy (−, spin 1/2), 1.24 eV for the N vacancy (2−, spin 1/2), 0.82 eV for N on H (−, spin 1/2), 0.92 eV for the H vacancy (−), 1.85 eV for O on N (2−, spin 1/2), 1.03 eV for interstitial O (−, spin 1/2), 3.27 eV for interstitial N (3−), 3.45 eV for O on N (3−), 2.50 eV for Zn on C (2−), 2.55 eV for interstitial N (2−, spin 1/2), 2.58 eV for interstitial Zn (2−), 2.73 eV for C on O (2−), 2.80 eV for the O vacancy (2−), 2.81 eV for interstitial C (2−), 1.47 eV for interstitial N (−), 3.09 eV for O on Zn (2−), 1.61 eV for the O vacancy (−, spin 1/2), 3.72 eV for C on Zn (2−), 1.93 eV for the Zn vacancy (−, spin 1/2), 1.94 eV for C on O (−, spin 1/2), 2.08 eV for Zn on H (−), 2.44 eV for interstitial Zn (−, spin 1/2), 2.51 eV for interstitial C (−, spin 1/2), 5.13 eV for Zn on O (2−), 2.62 eV for C on H (−), 2.70 eV for Zn on C (−, spin 1/2), 3.96 eV for Zn on O (−, spin 1/2) and 4.01 eV for C on Zn (−, spin 1/2). Where a defect costs more at a greater charge, by these energies it never takes that charge with the Fermi level in the gap. For N on Zn (−) there is only a rough estimate from PBEsol, by which it would pin the Fermi level later. C on N (−) has 1 O at 1.33 Å and 2 C at 1.41 Å, where N had 1 O at 1.32 Å and 2 C at 1.35 Å.", "HSE06 often falls short in a gap this wide. DD-RSH-CAM, a hybrid whose exact exchange follows the crystal's screening in r²SCAN, puts the band edges 6.0 eV apart, by our DFT code and without spin–orbit coupling. In oxides that is often 0.5 eV or more too wide. With its edges in place of HSE06's, the same defects would give a p-type limit of 6.62 eV and an n-type limit of 2.70 eV. In our tests on four oxides and nitrides, published n-type limits lay within about 0.2 eV of DD-RSH-CAM's, and three p-type ones between the two hybrids'.", "The Zn vacancy (4+), the Zn vacancy (3+), the C vacancy (2+), the C vacancy (+), the O vacancy (4+), the O vacancy (3+), the N vacancy (3+), the N vacancy (2+), the H vacancy (3+), the H vacancy (2+), the C₆NH₄O₃ vacancy (3+), the C₆NH₄O₃ vacancy (2+), the N₃ vacancy (3+), the N₃ vacancy (2+), interstitial Zn (4+), interstitial Zn (3+), interstitial C (4+), interstitial C (3+), interstitial O (4+), interstitial O (3+), interstitial N (3+), interstitial N (2+), interstitial H (3+), interstitial H (2+), Zn on O (4+), Zn on O (3+), Zn on H (3+), Zn on H (2+), C on Zn (4+), C on Zn (3+), C on O (4+), C on O (3+), C on N (3+), C on N (2+), O on Zn (4+), O on Zn (3+), O on C (4+), O on C (3+), O on N (3+), O on N (2+), O on H (3+), O on H (2+), N on Zn (3+), N on C (3+), N on C (2+), N on O (3+), N on H (4+), N on H (3+), H on Zn (3+), H on Zn (2+), H on C (3+), H on C (2+), H on O (3+), H on O (2+), H on N (4+) and H on N (3+) are left out, since each doesn't hold that charge here, and takes electrons from the valence band or from distant atoms. The Zn vacancy (4−), the Zn vacancy (3−), the C vacancy (4−), the C vacancy (3−), the O vacancy (4−), the O vacancy (3−), the N vacancy (5−), the N vacancy (4−), the H vacancy (3−), the H vacancy (2−), the C₆NH₄O₃ vacancy (−), the N₃ vacancy (3−), the N₃ vacancy (2−), interstitial Zn (4−), interstitial Zn (3−), interstitial C (4−), interstitial C (3−), interstitial O (4−), interstitial O (3−), interstitial H (3−), interstitial H (2−), Zn on C (4−), Zn on C (3−), Zn on O (4−), Zn on O (3−), Zn on N (3−), Zn on N (2−), Zn on H (3−), Zn on H (2−), C on Zn (4−), C on Zn (3−), C on O (4−), C on O (3−), C on N (3−), C on N (2−), C on H (3−), C on H (2−), O on Zn (4−), O on Zn (3−), O on C (4−), O on C (3−), O on N (5−), O on N (4−), O on H (3−), O on H (2−), N on Zn (3−), N on Zn (2−), N on C (3−), N on C (2−), N on O (3−), N on O (2−), N on H (4−), N on H (3−), H on Zn (3−), H on Zn (2−), H on C (3−), H on C (2−), H on O (3−), H on O (2−), H on N (4−) and H on N (3−) are left out, since each doesn't hold that charge here, and gives electrons to the conduction band or to distant atoms. N on O (2+) and O on Zn (−) are left out, since each gave no energy, so a limit may in truth lie deeper in the gap. Whether a defect holds a charge was tested only in PBEsol or r²SCAN, so a state that is left out might be held with the Fermi level between r²SCAN's band edge and HSE06's. One of the runs for each of the C vacancy (2+), the O vacancy (4+), interstitial C (2+), interstitial C (4+), interstitial N (3+), Zn on C (2+), Zn on C (4+), Zn on O (4+), Zn on N (2+), C on Zn (4+), C on O (2+), C on O (4+), C on H (+), C on H (3+), O on Zn (4+), O on C (2+), O on N (+), O on N (3+), N on H (2+), N on H (4+), H on C (3+), H on O (3+), H on N (2+), H on N (4+), the C vacancy (4−), interstitial C (2−), interstitial C (4−), interstitial O (2−), interstitial O (4−), interstitial N (−), Zn on C (2−), Zn on C (4−), Zn on N (3−), C on Zn (4−), O on Zn (4−), O on C (4−), O on N (5−), N on Zn (3−), N on H (2−), N on H (4−), H on C (−), H on C (3−), H on N (2−) and H on N (4−) gave no usable energy, so a cheaper form may have been missed. A hole or an electron in a wide orbital that is made of a band's own states is taken to move with that band's edge from r²SCAN to HSE06. The formation energies above include that change, which is 2.22 eV for the Zn vacancy (2+), 1.11 eV for interstitial O (2+), 1.11 eV for Zn on C (4+), 0.56 eV for Zn on C (3+, spin 1/2), 0.56 eV for O on Zn (2+, spin 1), 0.56 eV for N on Zn (2+, spin 1/2), 0.83 eV for the O vacancy (2−), 0.83 eV for interstitial N (−), 0.83 eV for Zn on O (2−) and 0.83 eV for O on N (3−)."]}, "run_times": {"this_property": ["Our DFT code, r²SCAN single point, 2 runs (72 atoms): 9 s (12 k-points) and 19 s (48 k-points) on 16 vCPUs (AMD EPYC).", "Our DFT code, r²SCAN single point with band energies, 4 runs (72 atoms): from 14 s (32 k-points, bands at 4 k-points) to 33 s (12 k-points, bands at 61 k-points) on 16 vCPUs (AMD EPYC), summing to 99 s.", "Our DFT code, HSE06 single point with band energies (72 atoms, 9 k-points, bands at 5 k-points): 7.0 min on 16 vCPUs (AMD EPYC).", "Our DFT code, r²SCAN DFPT Γ-point phonons, permittivity and Born charges with their ground state (72 atoms, 12 k-points, further k-points of its own for the field's response): 4.0 min on 16 vCPUs (AMD EPYC).", "pydefect, finite-size charge corrections, 699 runs: 2 to 6 s each on 4 vCPUs, summing to 34 min.", "Our DFT code, r²SCAN DFPT permittivity and Born charges with their ground state (72 atoms, 12 k-points, further k-points of its own for the field's response): 62 s on 16 vCPUs (Intel Xeon).", "Our DFT code, RPA@r²SCAN dielectric matrix at one q-point with its ground state (72 atoms, 2 k-points, 3,094 empty bands, 100 eV screening cutoff): 4.8 min on 16 vCPUs (AMD EPYC).", "Our DFT code, DD-RSH-CAM single point (72 atoms, 9 k-points): 4.8 min on 16 vCPUs (Intel Xeon).", "Our DFT code, DD-RSH-CAM's screened stand-in single point with band energies (72 atoms, 9 k-points, bands at 4 k-points): 11 min on 16 vCPUs (Intel Xeon).", "Its runs, timed or not, include those on the perfect crystal, and any on an element, but not those behind its hull of competing phases."]}}